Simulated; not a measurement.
{"property": "how strain changes a point defect's energies", "host": "rock-salt ZrN", "formula": "ZrN", "defect": "B on a site of N", "symbol": "B_N", "method": "Plane-wave PAW DFT, in a supercell of 128 sites with 6×6×6 k-points, Methfessel–Paxton smearing of 0.2 eV and the defect's own symmetry, at 0 K and without vibrations, dispersion or spin–orbit coupling. It started on that site and was rattled and relaxed, and no other site was searched. PBEsol relaxed the atoms to 0.005 eV/Å without strain, and to 0.01 at each strain of the series. r²SCAN and RPBE each moved the atoms again, without strain. Each method has its own lattice and elastic constants, and its cutoff's middle is 510 eV in PBEsol, 570 eV in r²SCAN and 510 eV in RPBE. Each relaxed cell was searched for lower electronic states of that symmetry. A strained one starts from the unstrained structure and magnetic order, so another form may come lower under strain. Dipoles come from the stress less the perfect supercell's, averaged over the defect's own symmetry.", "known_error": "On about 4×4×4 k-points the main method (PBEsol, or RPBE in Fe, Co and Ni) missed 63 measured volumes of solutes and vacancies in elemental metals by just over 25% of their mean size on average, with every clear sign right, which narrowly fails a mark that was set beforehand. It was worst in iron and for both vacancies that were checked, whose contractions came out about twice the measured ones. No compound was checked. The series' departures from straight lines depend on the k-mesh, and are unsure.", "definitions": "Strain and stress are positive in tension. The conventional cell's a lies along x and its b in the plane of x and y, and tensors are listed as xx, yy, zz, yz, xz and xy. The elastic dipole is minus the formation energy's slope in the strain, with the atoms' chemical potentials fixed. The relaxation volume is that energy's slope in the pressure, where 1 Å³ is 6.24 meV/GPa. It's the crystal's change of volume at a fixed number of sites. An atom's listed neighbours are only its nearest, and may leave out bonds that are over about a tenth longer. Under biaxial strain the crystal is a film on the named plane with a free face, and under uniaxial stress a bar along the named direction with free sides, both by linear elasticity.", "notes": [], "host_crystal": {"space_group": "Fm-3m", "a_b_c_Å": {"PBEsol": [4.552, 4.552, 4.552], "r²SCAN": [4.586, 4.586, 4.586], "RPBE": [4.619, 4.619, 4.619]}, "volume_per_atom_Å3": {"PBEsol": 11.79, "r²SCAN": 12.06, "RPBE": 12.32}, "bulk_modulus_GPa": {"PBEsol": 269, "r²SCAN": 262, "RPBE": 237}, "elastic_constants_in_PBEsol_GPa": {"C11": 582, "C12": 112, "C44": 124}}, "structure_in_PBEsol": {"point_group_within_0.04_Å": "m-3m", "in_words": "One B has 6 Zr at 2.29 Å, and lies on a site of N, which in the perfect crystal has 6 neighbours at a mean 2.28 Å.", "nearest_atoms_Å": ["B 0.00 0.00 0.00", "Zr -2.29 0.00 0.00", "Zr 0.00 0.00 -2.29", "Zr 0.00 2.29 0.00", "Zr 0.00 -2.29 0.00", "Zr 0.00 0.00 2.29", "Zr 2.29 0.00 0.00"]}, "Bader_charges_and_volumes_in_PBEsol": "B -1.88 e and 13.6 Å³; the perfect host's N -1.87 e and 12.0 Å³; the perfect host's Zr +1.87 e and 11.6 Å³", "elastic_dipole_eV": {"PBEsol": [7.7, 7.7, 7.7, 0.0, 0.0, 0.0], "r²SCAN": [8.0, 8.0, 8.0, 0.0, 0.0, 0.0], "RPBE": [7.2, 7.2, 7.2, 0.0, 0.0, 0.0]}, "relaxation_volume_Å3": {"PBEsol": 4.6, "r²SCAN": 4.9, "RPBE": 4.8}, "slopes_of_the_formation_energy": {"meV_per_%_of_biaxial_strain": {"(0 0 1)": {"PBEsol": -124, "r²SCAN": -126, "RPBE": -112}}, "meV_per_%_of_strain_under_uniaxial_stress": {"[1 0 0]": {"PBEsol": -52, "r²SCAN": -52, "RPBE": -46}}}, "agreement_of_the_methods": "Each of the defect's volumes and slopes has 3 methods. Of the 3 that aren't close to zero, they agree on every sign, and their range is a median 11% of the largest size.", "series_in_PBEsol": {"hydrostatic_pressure": {"volume_change_%": [-1.5, 0.0, 1.5], "pressure_GPa": [4.17, 0.0, -3.89], "defect": {"change_in_formation_energy_meV": [116, 0, -114], "mean_distance_from_B_to_its_6_nearest_Zr_Å": [2.284, 2.295, 2.306]}}, "biaxial_strain_on_(0 0 1)": {"strain_%": [-2.0, -1.0, 0.0, 1.0, 2.0], "stress_GPa": [-14.84, -6.95, 0.0, 6.1, 11.43], "volume_change_per_unit_strain": 1.61, "defect": {"change_in_formation_energy_meV": [255, 125, 0, -124, -245], "mean_distance_from_B_to_its_6_nearest_Zr_Å": [2.271, 2.283, 2.295, 2.306, 2.317]}}, "uniaxial_stress_along_[1 0 0]": {"strain_%": [-1.0, 0.0, 1.0], "stress_GPa": [-5.77, 0.0, 5.15], "volume_change_per_unit_strain": 0.68, "defect": {"change_in_formation_energy_meV": [51, 0, -52], "mean_distance_from_B_to_its_6_nearest_Zr_Å": [2.29, 2.295, 2.3]}}}, "run_times": ["PBEsol relaxation, in the DFT code (128 atoms): 130 s on 32 vCPUs (AMD EPYC).", "PBEsol relaxation and search for lower states of the perfect supercell, in the DFT code (128 atoms): 114 s on 32 vCPUs (Intel Xeon).", "PBEsol relaxation and search for lower states, in the DFT code (128 atoms): 284 s on 32 vCPUs (AMD EPYC).", "PBEsol relaxations and searches for lower states under strain of the perfect supercell, in the DFT code, 3 runs (128 atoms): 236 to 870 s each on 32 vCPUs (AMD EPYC, Intel Xeon).", "PBEsol relaxations and searches for lower states under strain, in the DFT code, 3 runs (128 atoms): 805 to 3,346 s each on 32 vCPUs (AMD EPYC, Intel Xeon).", "r²SCAN relaxation and search for lower states of the perfect supercell, in the DFT code (128 atoms): 167 s on 32 vCPUs (Intel Xeon).", "r²SCAN relaxation and search for lower states, in the DFT code (128 atoms): 417 s on 32 vCPUs (Intel Xeon).", "RPBE relaxation and search for lower states of the perfect supercell, in the DFT code (128 atoms): 165 s on 32 vCPUs (Intel Xeon).", "RPBE relaxation and search for lower states, in the DFT code (128 atoms): 261 s on 32 vCPUs (AMD EPYC)."]}